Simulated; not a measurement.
{"formula": "CaPbF6", "space_group": "Fm-3m", "property": "point defect", "of": {"defect": "Al on Pb's site"}, "method": {"name": "r²SCAN supercell at one k-point, searched from several starting structures in PBEsol, corrected for its size, and set against HSE06's band edges", "program": "VASP 6.6.1, with our DFT code for the band edges and the permittivity, and pydefect 0.10.1 for the correction", "known_error": "Twenty-four acceptors' levels were 0.26 eV from measured ones on average, and mostly too deep; formation energies were 0.5 eV off for Schottky and Frenkel pairs, nearly all in halides, and a like calculation of neutral oxygen vacancies was 0.8 eV off."}, "notes": ["Only the nearest neighbours are listed, so longer bonds may be left out.", "The remaining notes are on the crystal's structure and ground state.", "The gap of a halide in r²SCAN is typically 25 to 35% too narrow, by our tests."], "caution": "Some of these results are doubtful; see the notes after them.", "values": {"stable_charges": null, "transition_levels": null, "formation_energy_with_fermi_level_at_valence_band_top_eV": null, "formation_energy_with_fermi_level_in_mid_gap_eV": null}, "structure": {"cell": {"a": 8.622}, "sites": [["Ca", "4a", 0, 0, 0], ["Pb", "4b", 0.5, 0.5, 0.5], ["F", "24e", 0.2603, 0, 0]], "relaxed_in": "r²SCAN", "starting_structure": "a calculated one from the Materials Project"}, "ground_state": {"method": "r²SCAN", "program": "our DFT code", "energy_above_hull_meV_per_atom": 8, "magnetic_order": "none"}, "notes_on_the_results": {"notes": ["Charges from +3 to −1 were calculated, in a supercell of 48 atoms whose images lie 10.6 Å apart. There, at one mean-value k-point, away from Γ, VASP relaxed 19 defect structures with PBEsol, and then, with r²SCAN, the best at each charge that the defect held. A relaxation stops, often at its first step in the second functional, once it is predicted to gain under 4 meV more in the first or 8 meV in the second, and that gain is counted. One that runs out of steps may have up to 50 meV left. The size correction (after Kumagai and Oba) uses a static permittivity of 5.1.", "The band edges are HSE06's, by our DFT code, 6.0 eV apart. Aligned by the mean electrostatic potential, HSE06's valence-band top lies 1.12 eV below r²SCAN's, and its conduction-band bottom 0.37 eV above r²SCAN's, whose gap is 4.49 eV with the supercell's settings. These values leave out spin–orbit coupling, which widens the ground state's gap by 0.02 eV. Unless it is said below, a deep level stays put while those edges move, so its depth changes by that edge's shift.", "The defect's levels aren't settled, since at a charge of +3 the whole cell rearranged. Started from the same rearrangement, the perfect supercell gains nothing that matters in PBEsol, so the rearrangement is the defect's own, and reaches too far for this cell.", "The study goes on without counting those runs of the defect, so none of the numbers below is settled. That leaves no calculated state at a charge of +3, though one there may be stable. It may lie far lower, so any formation energy below may be far too high, and any charge beyond those that were calculated is a guess. As the Fermi level rises through the gap, the defect's charge goes from 0 to −1. (0/−1) lies 3.72 eV above the valence-band top and 2.27 eV below the conduction-band bottom: its hole traps itself on a single F (one with 1 Al and 1 Ca neighbours). That comes from the closed shell's own orbital, counted from the band edge, which avoids the self-interaction that spreads such a carrier. This level moves with that edge, so HSE06's shift is no part of its depth. A missing state could only deepen the acceptor level.", "At a charge of −1, it has 6 F at 1.83 Å, where Pb had 6 F at 2.07 Å. At a charge of 0 the defect has the trapped hole. 74% of its orbital is on one F, with 24% on another F nearby. The first F's bond to Al, of 1.84 Å, lengthens by 0.10 Å, and its bond to Ca, of 2.23 Å, lengthens by 0.48 Å. The F moves 0.26 Å relative to those neighbours.", "Formation energy, not settled: 1.14 eV with the Fermi level in mid-gap (1.14 eV at the valence-band top and −1.12 eV at the conduction-band bottom), with chemical potentials, counted from the elements at 0 K, of −12.34 eV for Al and −6.11 eV for Pb, in equilibrium with solid PbF₄ from OQMD, solid AlF₃ from the Materials Project and solid PbF₃ from our own calculations. By these energies the crystal can't form from F₂ at 1000 K and 1 bar (−1.09 eV for F), so, of the growths that its competing phases allow, the one that needs the least of that gas is taken, whether or not it is the best. Where the energy is below zero, the defect would form until it had moved the Fermi level. These energies put the crystal 8 meV per atom above its competing phases of other formulas, which is within the functional's error, so it is taken as level with them, which narrows the chemical potentials' range or fixes them.", "At a charge of 0 the defect can capture an electron from the conduction-band bottom, which frees 2.27 eV. Its luminescence isn't settled, since its levels aren't, so these numbers are only for information. The atoms then move, by 3.6 amu^½ Å in mass-weighted distance, and give 1.95 eV to phonons, so the emission peaks at 0.32 eV. Of that relaxation, 0.67 eV is the correction for the cell's size, mostly for the ions' polarisation beyond it. The motion and its forces are only those within the cell. By the forces that set off that motion, the phonons' mean energy is 48 meV, and so the Huang–Rhys factor is 41. That makes the band 0.72 eV wide at half its height in the cold, and 0.84 eV at 300 K. The two states' parabolas cross 0.01 eV up, which is the classical barrier to capture without light. Any error in HSE06's gap passes into these energies.", "At a charge of +3 at least one starting structure didn't settle, or rearranged the whole cell, and is left out.", "Another form of this crystal is 4 meV per atom lower, so this one may be unstable to a distortion that this supercell can't hold."]}, "run_times": {"this_property": ["Our DFT code, HSE06 single point with band energies (8 atoms, 3×3×3 k-mesh, bands at 2 k-points): 14 s on 16 vCPUs (AMD EPYC).", "Our DFT code, r²SCAN single point with band energies (8 atoms, 5×5×5 k-mesh, bands at 4 k-points): 5 s on 4 vCPUs (AMD EPYC).", "Our DFT code, r²SCAN DFPT Γ-point phonons, permittivity and Born charges with their ground state (8 atoms, 4×4×4 k-mesh, further k-points of its own for the field's response): 27 s on 4 vCPUs (AMD EPYC).", "pydefect, finite-size charge corrections, 25 runs: 2 to 3 s each on 4 vCPUs, summing to 62 s.", "Its runs, timed or not, include those on the perfect crystal, and any on an element, but not those behind its hull of competing phases."]}}